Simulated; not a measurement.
{"formula": "Zn2Ni3O8", "space_group": "P6_3mc", "property": "magnetic ground state among collinear orders", "method": {"name": "r²SCAN+U (U = 2.4 eV on Ni)", "program": "dft", "known_error": "On oxides and halides with a U in our tests, it told rightly whether a magnet has a net moment or is an antiferromagnet in 158 of 184, missed measured ordered moments by 0.3 μB on average, and gave an order to 10 of 11 that really have none. Its competing phases and elements may have used any of our builds. Put on one zero, their energies agreed within 0.13 meV per atom in nine of ten, but about one magnetic run in fifty ended in another state."}, "notes": ["In a compound of low-spin Fe, Co or Ni without moments, the gap in r²SCAN+U can be too wide as well as too narrow."], "caution": "Some of these results are doubtful; see the notes after them.", "values": {"magnetic_order": "none", "kind_of_order_is_decided_in_this_method": true, "net_moment_μB_per_formula_unit": 0.0}, "structure": {"cell": {"a": 5.658, "c": 9.08}, "sites": [["Zn", "2b", "1/3", "2/3", 0], ["Zn", "2b", "1/3", "2/3", 0.384], ["Ni", "6c", 0.1647, 0.8353, 0.6728], ["O", "2a", 0, 0, 0.0706], ["O", "2b", "1/3", "2/3", 0.7782], ["O", "6c", 0.1554, 0.8446, 0.2786], ["O", "6c", 0.4813, 0.5187, 0.5554]], "relaxed_in": "r²SCAN+U (U = 2.4 eV on Ni)", "starting_structure": "a calculated one from the Alexandria database"}, "ground_state": {"method": "r²SCAN+U", "program": "dft", "energy_above_hull_meV_per_atom": 104}, "notes_on_the_results": {"notes": ["Another structure of this formula, one from the Materials Project in space group C2/m, lies 22 meV per atom below the crystal.", "No lower state came from starting with parallel spins."]}}